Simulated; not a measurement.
{"series": "Loss of NC4H8 from MCl3(NC4H8) as a radical, in the gas", "what_changes": "the central atom, M", "about": "These values are gathered from the members' own records, and the series may have further members that aren't given here. A pair of members is compared in the methods that have both. The methods disagree on it if two put it in opposite orders, each by more than any stated margin, and it's otherwise too close to tell if one is within that margin. Signs are counted likewise. A percentage is null where the mean size is within the margin. Agreement between methods doesn't show that they're right.", "quantities": [{"quantity": "the reaction's enthalpy at 298 K, in kJ/mol", "methods_and_checks": [{"for": ["TiCl3(NC4H8)", "ZrCl3(NC4H8)", "HfCl3(NC4H8)"], "about": "Single points, in Gaussian bases, on PBE0-D3(BJ) structures, with shared vibrational and spin–orbit terms. CCSD(T) is in a triple-zeta basis, with MP2's correction to quadruple zeta. A member may never have been made. The check that follows covers only the members that are marked as within it. On 30 measured transition metals' bond enthalpies (nearly all to F, Cl or methyl, and none of them to Zr or Hf), ωB97M-V is off by a mean of 18 kJ/mol (4.8%), and passes the marks that were set beforehand."}, {"for": ["SiCl3(NC4H8)", "GeCl3(NC4H8)", "SnCl3(NC4H8)"], "about": "Single points, in Gaussian bases, on PBE0-D3(BJ) structures, with shared vibrational and spin–orbit terms. CCSD(T) is in a triple-zeta basis, with MP2's correction to quadruple zeta. A member may never have been made. The check that follows covers only the members that are marked as within it. On 36 measured main-group bond enthalpies (nearly all to H, halogens or alkyls, and none of them to Ga or In), ωB97M-V is off by a mean of 10 kJ/mol (3.1%), and passes the marks that were set beforehand."}], "members": [{"member": "TiCl3(NC4H8)", "note": "ωB97M-V's reaction energy is 43 kJ/mol below CCSD(T)'s 333 (both electronic), so the main value is unsure.", "ωB97M-V": 278.6, "PBE0-D3(BJ)": 286.8, "r²SCAN-D4": 305.8, "ωB97M(2)": 315.9, "CCSD(T)": 321.1}, {"member": "ZrCl3(NC4H8)", "ωB97M-V": 366.1, "PBE0-D3(BJ)": 359.6, "r²SCAN-D4": 351.6, "ωB97M(2)": 377.0, "CCSD(T)": 378.7}, {"member": "HfCl3(NC4H8)", "ωB97M-V": 394.1, "PBE0-D3(BJ)": 383.1, "r²SCAN-D4": 374.6, "ωB97M(2)": 406.0, "CCSD(T)": 406.1}, {"member": "SiCl3(NC4H8)", "ωB97M-V": 411.6, "PBE0-D3(BJ)": 383.7, "r²SCAN-D4": 367.4, "ωB97M(2)": 416.7, "CCSD(T)": 412.2}, {"member": "GeCl3(NC4H8)", "ωB97M-V": 293.3, "PBE0-D3(BJ)": 279.0, "r²SCAN-D4": 262.8, "ωB97M(2)": 311.3, "CCSD(T)": 312.6}, {"member": "SnCl3(NC4H8)", "ωB97M-V": 238.7, "PBE0-D3(BJ)": 223.2, "r²SCAN-D4": 208.1, "ωB97M(2)": 253.7, "CCSD(T)": 252.9}], "agreement": {"margin": 4.0, "all methods": {"on_each_member's_sign": {"agree": 6, "disagree": 0}, "on_each_pair's_order": {"agree": 13, "disagree": 2}}, "PBE0-D3(BJ) against ωB97M-V": {"on_each_member's_sign": {"agree": 6, "disagree": 0}, "on_each_pair's_order": {"agree": 13, "disagree": 1, "too_close_to_tell": 1}, "mean_difference": -11.2, "mean_absolute_difference_as_percent_of_the_mean_size": 4.2, "mean_absolute_difference_in_changes_between_members_as_percent_of_their_mean_size": 16.4}, "r²SCAN-D4 against ωB97M-V": {"on_each_member's_sign": {"agree": 6, "disagree": 0}, "on_each_pair's_order": {"agree": 13, "disagree": 2}, "mean_difference": -18.7, "mean_absolute_difference_as_percent_of_the_mean_size": 8.4, "mean_absolute_difference_in_changes_between_members_as_percent_of_their_mean_size": 32.4}, "ωB97M(2) against ωB97M-V": {"on_each_member's_sign": {"agree": 6, "disagree": 0}, "on_each_pair's_order": {"agree": 14, "disagree": 1}, "mean_difference": 16.4, "mean_absolute_difference_as_percent_of_the_mean_size": 5.0, "mean_absolute_difference_in_changes_between_members_as_percent_of_their_mean_size": 14.4}, "CCSD(T) against ωB97M-V": {"on_each_member's_sign": {"agree": 6, "disagree": 0}, "on_each_pair's_order": {"agree": 14, "disagree": 1}, "mean_difference": 16.9, "mean_absolute_difference_as_percent_of_the_mean_size": 5.1, "mean_absolute_difference_in_changes_between_members_as_percent_of_their_mean_size": 18.1}}}, {"quantity": "the length of the bond that breaks, in Å", "methods_and_checks": ["Relaxed in PBE0-D3(BJ), in the DFT code. On 33 measured gas-phase bond lengths, PBE0-D3(BJ) is off by a mean of 0.009 Å (0.5%), and passes the marks that were set beforehand."], "members": [{"member": "TiCl3(NC4H8)", "PBE0-D3(BJ)": 1.82}, {"member": "ZrCl3(NC4H8)", "PBE0-D3(BJ)": 1.968}, {"member": "HfCl3(NC4H8)", "PBE0-D3(BJ)": 1.965}, {"member": "SiCl3(NC4H8)", "PBE0-D3(BJ)": 1.676}, {"member": "GeCl3(NC4H8)", "PBE0-D3(BJ)": 1.794}, {"member": "SnCl3(NC4H8)", "PBE0-D3(BJ)": 1.992}]}]}